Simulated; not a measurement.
{"material": "amorphous SiO₂/largely crystalline HfO₂ with an oxide layer of 75% Lu and 25% Ga", "family": "dipole layers between amorphous silica and largely crystalline hafnia", "design": {"dopant": "Ga", "codopant": "Lu", "share": 75}, "added_cations_1e14_per_cm2": {"Ga": 1.81, "Lu": 5.44}, "method": "Learned potentials made this structure. NEP89 quenched the two films, and PET-MAD relaxed them, and then, with every mass set to 25 u, melted the middle of the stack at 5000 K, held it at 3200 K for 4.5 ps, cooled it to 1400 K in 9 ps and then to 100 K, and relaxed it. r²SCAN at 500 eV (PAW, Γ point, dipole correction) then relaxed it for up to 12 steps, towards 0.12 eV/Å. Atoms tagged 0 stayed where the potentials put them, and those tagged 2 moved as one body. The undoped stacks' and crystalline oxides' values were calculated beforehand in the DFT code, with the same PAW files. A threshold shift is the vacuum step of a blank, which is the same stack with a layer of HfO₂, less this stack's.", "check_against_measurements": "This method missed its check: for six elements, differences between mean shifts were 0.32 V off, where 0.25 was allowed and predicting no change gives 0.44. That supports a large change's direction, and not its size. The other quantities are unchecked. No measured shift was compared for Ga. No measured shift was compared for Lu.", "limits": "There is no silicon channel, gate metal or fixed charge, and the layer was put at the interface by hand. The potentials have no explicit long-range electrostatics. PET-MAD's energies favour large dipoles more than r²SCAN's do, so it probably exaggerates differences between layers. The slab's free faces can set its gap. The melt's height is fixed by an assumed volume for each oxide, which the added thickness mostly repeats.", "note": "This is one small glass. Its step scatters from glass to glass by 0.6 to 1.2 V, depending on the layer, so only the mean of many is a prediction. A state's shares are as the DFT code divides it among the atoms, and another division would give other shares.", "zero_of_the_shifts": "The blank only adds HfO₂ to HfO₂, which should shift nothing, yet its vacuum step lies 0.26 ± 0.05 V from that of the stack with no layer, for an unknown cause. So the zero of these shifts is unsure by about that much, and those from the blank were mostly more negative than the measured ones. This layer's mean shift is negative from the blank and positive from the stack with no layer, so the calculation doesn't show which way it moves a threshold.", "threshold_shift_of_all_cells_V": {"mean": -0.138, "standard_error": 0.07, "cells": 128, "mean_from_the_stack_with_no_layer": 0.127}, "r2SCAN": {"vacuum_step_hafnia_less_silica_eV": -0.928, "slab_gap_eV": 4.177, "highest_filled_state_shares": {"O": 0.87, "Si": 0.0, "Hf": 0.02, "Lu": 0.1, "Ga": 0.01}, "lowest_empty_state_shares": {"O": 0.46, "Si": 0.0, "Hf": 0.51, "Lu": 0.01, "Ga": 0.01}, "threshold_shift_V": -0.698, "largest_force_left_eV_per_angstrom": 0.08, "dopants": {"Ga": {"effective_coordination_number": 3.99, "oxygen_bond_angstrom": 1.859, "share_of_its_oxygens_on_Si": 0.12, "share_of_its_oxygens_on_Hf": 0.75}, "Lu": {"effective_coordination_number": 5.59, "oxygen_bond_angstrom": 2.232, "share_of_its_oxygens_on_Si": 0.42, "share_of_its_oxygens_on_Hf": 0.58}}, "Si_O_Si_bridges": 43, "oxygens_on_one_Si": 11, "O_O_bonds": 0}, "structure_from_the_learned_potentials": {"cell_angstrom": [10.5, 10.5, 29.0], "elements": "O Si O O O O O O O O O O O Si Si Si O O Si Si O O O O Si Si O Si Si O Si O Si O O O O Si O Si Si O O O Si O O O O O Si O O O O O O O Si O Si O Si O O Si Si Si Si O O O O Hf O O O Hf O O O Hf O O Hf O O Hf Hf O O Hf O O O O Hf O O O O Hf Hf O Hf O Hf Hf O Hf O O O Hf O O Hf O O Hf O O O Hf Hf O Hf O O O O Hf Hf O O Hf O O O O O Hf O O Lu O Lu O Ga Lu Lu Lu O O O Ga O O O O Lu O O O", "tags": "10011000111011110011001000001110011011000111110101101001111000011100110012112122211122112221111112212122222121121222112122112111221221122111222111111111111111111111", "positions_angstrom": [[9.908, 5.077, 14.99], [8.002, 7.991, 6.107], [7.133, 3.147, 7.478], [7.588, 6.845, 9.698], [2.796, 6.413, 11.204], [8.863, 3.274, 5.57], [6.727, 7.056, 5.72], [1.797, 2.548, 8.556], [3.426, 5.072, 13.469], [6.632, 1.146, 12.556], [5.812, 7.784, 12.652], [3.029, 1.208, 6.642], [1.067, 6.358, 13.28], [5.092, 7.893, 14.076], [10.084, 3.377, 11.875], [4.44, 4.966, 14.747], [7.755, 9.486, 5.445], [6.931, 1.698, 5.221], [2.53, 2.81, 11.568], [2.293, 10.388, 11.579], [6.109, 5.636, 7.853], [7.339, 0.576, 7.581], [10.421, 3.062, 10.328], [2.779, 5.827, 8.458], [5.842, 5.8, 6.266], [6.678, 1.872, 8.348], [9.803, 2.257, 8.025], [6.895, 0.259, 6.022], [4.684, 9.26, 9.712], [5.616, 3.841, 14.699], [2.628, 6.37, 12.84], [10.271, 7.116, 8.238], [10.006, 3.238, 6.707], [8.937, 7.078, 13.544], [8.731, 2.498, 12.156], [5.298, 10.439, 6.024], [5.003, 5.355, 10.088], [7.655, 1.514, 11.364], [10.113, 4.796, 7.153], [2.876, 5.554, 6.858], [8.895, 7.682, 8.896], [7.128, 2.035, 9.915], [9.799, 2.275, 14.765], [6.025, 9.788, 10.424], [10.023, 5.872, 13.586], [0.769, 9.737, 11.55], [8.03, 8.326, 7.691], [2.746, 3.99, 10.493], [1.516, 6.285, 6.274], [2.194, 1.37, 10.841], [10.047, 10.04, 10.547], [4.183, 9.732, 8.19], [8.662, 0.214, 11.09], [0.881, 2.665, 6.058], [4.234, 6.1, 6.135], [9.351, 8.606, 10.147], [2.556, 0.163, 13.163], [3.39, 9.518, 10.741], [3.345, 5.43, 10.012], [3.01, 3.944, 6.665], [10.464, 6.344, 6.814], [6.355, 4.455, 5.45], [4.367, 0.51, 7.228], [1.094, 3.006, 12.519], [0.176, 0.438, 9.388], [5.988, 6.406, 9.274], [2.219, 2.569, 6.977], [7.271, 3.165, 5.865], [0.392, 2.041, 9.17], [5.034, 7.701, 9.338], [9.401, 7.14, 5.808], [5.075, 1.674, 8.13], [7.654, 4.243, 20.092], [9.238, 10.101, 23.351], [1.227, 3.218, 16.336], [0.461, 6.81, 19.699], [5.737, 8.638, 21.958], [7.333, 8.257, 18.533], [2.237, 0.861, 21.771], [2.238, 3.386, 21.96], [7.488, 0.895, 23.727], [8.135, 0.898, 18.096], [6.177, 10.375, 18.145], [1.163, 0.228, 15.76], [7.486, 7.519, 22.248], [3.986, 6.146, 23.719], [6.978, 1.854, 19.644], [5.138, 0.774, 19.657], [2.238, 10.103, 23.353], [3.989, 8.954, 23.779], [9.236, 0.855, 21.768], [3.022, 2.88, 17.217], [7.803, 2.709, 16.62], [3.445, 2.018, 15.394], [2.973, 4.56, 18.51], [4.268, 2.489, 20.178], [4.166, 6.204, 17.596], [3.988, 0.895, 23.723], [2.238, 8.636, 21.96], [9.734, 5.164, 17.805], [5.738, 6.112, 21.766], [8.658, 8.431, 15.107], [3.987, 2.27, 22.252], [9.237, 3.381, 21.963], [5.738, 4.855, 23.348], [7.484, 3.705, 23.778], [3.986, 7.522, 22.25], [9.761, 3.598, 16.375], [7.486, 8.953, 23.775], [2.937, 8.865, 18.563], [8.516, 9.76, 19.055], [0.489, 3.702, 23.778], [1.008, 9.32, 18.306], [5.738, 10.104, 23.351], [9.239, 8.632, 21.96], [0.485, 6.143, 23.728], [9.206, 5.352, 19.767], [2.449, 7.404, 16.956], [9.241, 6.105, 21.767], [1.857, 5.378, 19.911], [2.232, 6.11, 21.769], [3.988, 3.705, 23.778], [8.098, 10.262, 16.27], [5.576, 9.694, 16.3], [0.487, 7.516, 22.253], [2.381, 1.379, 18.301], [5.875, 3.736, 19.534], [5.718, 5.248, 18.332], [0.488, 8.952, 23.779], [7.487, 6.146, 23.719], [7.779, 7.099, 20.01], [2.237, 4.854, 23.351], [7.486, 2.268, 22.253], [3.634, 9.768, 16.918], [4.039, 9.716, 19.972], [0.488, 2.267, 22.252], [5.737, 3.388, 21.957], [5.12, 2.612, 17.783], [5.428, 7.933, 17.656], [4.972, 6.497, 15.031], [5.74, 0.862, 21.771], [9.238, 4.853, 23.352], [0.485, 0.893, 23.723], [3.34, 6.992, 19.396], [4.573, 1.134, 13.71], [8.518, 7.627, 17.114], [1.433, 1.909, 14.564], [3.285, 7.661, 13.57], [6.01, 2.792, 16.169], [2.241, 8.962, 15.241], [0.17, 7.355, 17.462], [8.072, 1.102, 14.497], [0.133, 8.214, 15.514], [6.518, 8.337, 15.1], [3.736, 2.61, 12.545], [0.904, 0.56, 17.572], [8.404, 9.723, 13.574], [0.336, 4.193, 20.19], [9.724, 4.869, 12.301], [9.941, 1.684, 17.789], [7.369, 8.815, 11.822], [5.996, 1.068, 15.364], [3.695, 4.732, 16.171], [4.48, 9.425, 14.529]]}, "structure_after_r2SCAN": {"cell_angstrom": [10.5, 10.5, 29.0], "elements": "O Si O O O O O O O O O O O Si Si Si O O Si Si O O O O Si Si O Si Si O Si O Si O O O O Si O Si Si O O O Si O O O O O Si O O O O O O O Si O Si O Si O O Si Si Si Si O O O O Hf O O O Hf O O O Hf O O Hf O O Hf Hf O O Hf O O O O Hf O O O O Hf Hf O Hf O Hf Hf O Hf O O O Hf O O Hf O O Hf O O O Hf Hf O Hf O O O O Hf Hf O O Hf O O O O O Hf O O Lu O Lu O Ga Lu Lu Lu O O O Ga O O O O Lu O O O", "tags": "10011000111011110011001000001110011011000111110101101001111000011100110012112122211122112221111112212122222121121222112122112111221221122111222111111111111111111111", "positions_angstrom": [[10.122, 5.121, 14.809], [8.002, 7.991, 6.107], [7.133, 3.147, 7.478], [7.666, 6.786, 9.655], [2.904, 6.445, 11.085], [8.863, 3.274, 5.57], [6.727, 7.056, 5.72], [1.797, 2.548, 8.556], [3.792, 5.089, 13.225], [6.87, 0.917, 12.366], [6.022, 7.779, 12.324], [3.029, 1.208, 6.642], [1.362, 6.28, 13.194], [5.417, 7.904, 13.795], [10.243, 3.315, 11.875], [4.85, 4.98, 14.459], [7.755, 9.486, 5.445], [6.931, 1.698, 5.221], [2.699, 2.759, 11.423], [2.454, 10.347, 11.494], [6.109, 5.636, 7.853], [7.339, 0.576, 7.581], [10.436, 2.828, 10.352], [2.779, 5.827, 8.458], [5.842, 5.8, 6.266], [6.678, 1.872, 8.348], [9.803, 2.257, 8.025], [6.895, 0.259, 6.022], [4.805, 9.245, 9.644], [6.023, 3.856, 14.384], [2.893, 6.368, 12.712], [10.271, 7.116, 8.238], [10.006, 3.238, 6.707], [9.267, 7.128, 13.318], [8.796, 2.539, 12.193], [5.298, 10.439, 6.024], [5.085, 5.342, 10.076], [7.844, 1.56, 11.244], [10.113, 4.796, 7.153], [2.876, 5.554, 6.858], [8.895, 7.682, 8.896], [7.172, 2.12, 9.888], [10.198, 2.371, 14.502], [6.177, 9.843, 10.212], [10.288, 5.884, 13.402], [0.935, 9.696, 11.413], [8.03, 8.326, 7.691], [2.861, 3.966, 10.388], [1.516, 6.285, 6.274], [2.355, 1.307, 10.736], [10.22, 10.016, 10.41], [4.183, 9.732, 8.19], [8.913, 0.379, 10.852], [0.881, 2.665, 6.058], [4.234, 6.1, 6.135], [9.376, 8.634, 10.121], [2.739, 0.116, 13.074], [3.578, 9.466, 10.738], [3.437, 5.421, 9.946], [3.01, 3.944, 6.665], [10.464, 6.344, 6.814], [6.355, 4.455, 5.45], [4.367, 0.51, 7.228], [1.304, 2.985, 12.395], [0.364, 0.315, 9.181], [6.064, 6.394, 9.277], [2.219, 2.569, 6.977], [7.271, 3.165, 5.865], [0.422, 1.945, 9.109], [5.122, 7.692, 9.273], [9.401, 7.14, 5.808], [5.075, 1.674, 8.13], [8.148, 4.268, 19.746], [9.744, 10.169, 23.007], [1.625, 3.291, 16.128], [0.967, 6.861, 19.396], [6.244, 8.706, 21.614], [7.785, 8.302, 18.24], [2.744, 0.928, 21.427], [2.745, 3.454, 21.615], [7.995, 0.962, 23.383], [8.568, 0.929, 17.817], [6.627, 10.398, 17.836], [1.511, 0.289, 15.598], [7.994, 7.587, 21.903], [4.493, 6.213, 23.375], [7.416, 1.911, 19.301], [5.559, 0.852, 19.29], [2.745, 10.171, 23.008], [4.496, 9.021, 23.435], [9.742, 0.923, 21.424], [3.438, 2.931, 16.974], [8.208, 2.723, 16.338], [3.84, 2.039, 15.184], [3.512, 4.608, 18.238], [4.733, 2.579, 19.858], [4.646, 6.243, 17.274], [4.495, 0.963, 23.378], [2.745, 8.704, 21.616], [10.212, 5.246, 17.529], [6.245, 6.18, 21.422], [9.1, 8.506, 14.832], [4.494, 2.338, 21.908], [9.744, 3.449, 21.619], [6.245, 4.922, 23.004], [7.991, 3.773, 23.434], [4.493, 7.589, 21.905], [10.148, 3.646, 16.159], [7.993, 9.021, 23.43], [3.375, 8.886, 18.304], [8.967, 9.794, 18.764], [0.996, 3.77, 23.434], [1.446, 9.349, 18.065], [6.245, 10.172, 23.007], [9.746, 8.7, 21.616], [0.992, 6.211, 23.384], [9.701, 5.374, 19.486], [2.879, 7.419, 16.714], [9.748, 6.172, 21.423], [2.359, 5.427, 19.601], [2.739, 6.177, 21.425], [4.495, 3.772, 23.433], [8.532, 10.308, 15.991], [5.99, 9.698, 16.018], [0.994, 7.584, 21.909], [2.842, 1.412, 18.066], [6.351, 3.797, 19.205], [6.219, 5.265, 17.939], [0.995, 9.02, 23.435], [7.994, 6.214, 23.375], [8.267, 7.134, 19.684], [2.744, 4.921, 23.007], [7.993, 2.336, 21.909], [4.061, 9.793, 16.65], [4.527, 9.762, 19.652], [0.995, 2.335, 21.908], [6.244, 3.455, 21.613], [5.544, 2.63, 17.492], [5.898, 7.962, 17.297], [5.388, 6.514, 14.755], [6.247, 0.929, 21.426], [9.745, 4.92, 23.007], [0.992, 0.96, 23.379], [3.88, 7.034, 19.113], [4.866, 1.098, 13.519], [8.948, 7.69, 16.808], [1.808, 1.941, 14.383], [3.578, 7.657, 13.416], [6.41, 2.833, 15.879], [2.604, 9.042, 15.018], [0.606, 7.368, 17.18], [8.468, 1.182, 14.285], [0.556, 8.248, 15.233], [6.916, 8.421, 14.689], [3.916, 2.544, 12.388], [1.325, 0.609, 17.407], [8.916, 9.848, 13.33], [0.852, 4.224, 19.858], [9.963, 4.856, 12.146], [10.367, 1.75, 17.588], [7.512, 9.07, 11.755], [6.372, 1.1, 15.108], [4.125, 4.746, 15.886], [4.836, 9.445, 14.256]]}, "run_times": ["melt and quench of 2 cells with the learned potential PET-MAD, 64 runs (164 atoms): 2,304 to 6,166 s each on 4 vCPUs (AMD EPYC, Intel Xeon).", "r²SCAN relaxation, 128 runs (164 atoms): 111 to 1,505 s each on 16 vCPUs (AMD EPYC, Intel Xeon).", "HSE06 single point, 4 runs (164 atoms): 470 to 1,416 s each on 16 vCPUs (AMD EPYC, Intel Xeon)."]}